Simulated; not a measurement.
{"formula": "SrB6", "space_group": "Pm-3m", "property": "relaxed structure and ground state", "method": {"name": "r²SCAN+D4", "program": "dft", "in_general": "The crystal is relaxed with density functional theory in a plane-wave PAW code, using r²SCAN+D4, with spin. That is r²SCAN, a meta-GGA functional, with the D4 correction for dispersion forces. DFT starts from a learned potential's guess (PET-MAD or PET-OMat) where that lies near the starting structure, and from the starting structure too where the guess goes far. A few collinear magnetic orders are tried wherever a moment survives, and the relaxation keeps the starting symmetry unless such an order lowers it. All this is at 0 K, for perfectly ordered crystals, without zero-point energy, spin–orbit coupling or a Hubbard U. D4 adds an attraction between pairs of atoms, whose strength goes by their elements, their numbers of neighbours and their estimated charges, and a term for triples. For many elements the pairs' strength can change abruptly with the number of neighbours, which put steps of up to 40 meV per atom in the energies of their measured crystals as we scaled the cells. Such steps turned up with Be, Na, Mg, K, Ca, Cr, Mn, Fe, Co, Ni, Rb, Sr, Tc, Ru, Pd, In, Sn, Cs, Ba, Eu, Re, Os, Tl and Pb, though seldom with some of them. Smaller ones, of up to about 7 meV per atom, also turned up with some of the other elements, most often Mo and W."}, "notes": ["The dispersion term of r²SCAN+D4 can change abruptly with an atom's number of neighbours. As we scaled measured crystals' cells, this put steps of up to 14 meV per atom in the energies of some with Sr. We didn't check this crystal or its elements' references for such a step. One could make its cell and energy wrong."], "structure": {"cell": {"a": 4.177}, "sites": [["Sr", "1a", 0, 0, 0], ["B", "6f", 0.2033, 0.5, 0.5]], "relaxed_in": "r²SCAN+D4", "starting_structure": "a measured one from the Crystallography Open Database", "before_relaxation": {"space_group": "Pm-3m", "cell": {"a": 4.19}, "sites": [["Sr", "1a", 0, 0, 0], ["B", "6f", 0.207, 0.5, 0.5]]}}, "values": {"volume_Å3_per_atom": 10.41, "density_g_per_cm3": 3.47, "formation_energy_eV_per_atom": -0.525, "band_gap_eV": 0.0, "magnetic_order": "none"}, "measured": ["Measured at an unlisted temperature: a = 4.190 Å (Wyckoff, The Structure of Crystals, supplement to the second edition, 1935; COD 5910016). Cells that old were often given in kX units, and so may be 0.2% too short. The relaxed volume is 0.9% smaller. In the measured cell, the relaxed fractional coordinates put every atom within 0.02 Å of its measured place."], "notes_on_the_results": {"notes": ["Relaxed SrB₆: space group Pm-3m, 7 atoms in the primitive cell, 10.41 Å³ per atom, 3.47 g/cm³", "Neighbours: Sr has 24 B at 3.07 Å. B has 5 B (1 at 1.70 and 4 at 1.75 Å) and 4 Sr at 3.07 Å.", "Formation energy: −0.525 eV per atom, from fcc Sr (space group Fm-3m, ferromagnetic in r²SCAN+D4, unlike the real metal; the moments lower it by about 8 meV per atom) and α-rhombohedral B (space group R-3m).", "Magnetism: no moments survive from a start with parallel spins.", "Band gap (r²SCAN+D4): none, or under 0.05 eV, as the valence and conduction bands touch or nearly do. The density of states at the Fermi level, averaged over about 0.1 eV, is under 0.02 per eV per atom."]}, "run_times": {"this_calculation": ["The learned potential PET-MAD, first guess at the structure, which DFT may not use (7 atoms): 11 s on 4 vCPUs (Intel Xeon).", "r²SCAN+D4 single point, 4 runs (7 atoms): from 3 s (128 k-points, spin-polarised) to 3 s (256 k-points, light settings) on 4 vCPUs (AMD EPYC), summing to 12 s.", "r²SCAN+D4 relaxation (7 atoms, 500 k-points, 7 steps): 4 s on 4 vCPUs (AMD EPYC).", "r²SCAN+D4 single point with band energies, 4 runs (7 atoms, 500 k-points): from 3 s (bands at 10 k-points) to 6 s (bands at 340 k-points) on 4 vCPUs (AMD EPYC), summing to 16 s.", "Together these used 2.9 vCPU-minutes."]}}